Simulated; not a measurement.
{"material": "amorphous Ca₀.₇Ta₀.₃O₁.₄₅ on GaN", "family": "amorphous insulators on GaN and silicon carbide", "design": {"channel": "GaN", "host": "Ca", "guest": "Ta", "share": 0.3, "nitrogen": 0}, "what": "one periodic stack of amorphous Ca₀.₇Ta₀.₃O₁.₄₅ and GaN(0001), with two interfaces", "formula": "Ca32Ga120Ta14H18N120O76", "method": "Quenched from the melt with the learned potential PET-MAD, and partly relaxed in r²SCAN with the channel's inner planes held. The barriers use this stack's line-up, HSE06 edges for the channel, and dielectric-dependent PBE0 edges for the vibrating glass. The channel is two mirrored halves, whose backs are capped with hydrogen and face each other across a gap.", "check_against_measurements": {"summary": "Barriers for holes were compared with 18 photoemission values from three groups, mostly of simple oxides on GaN. A change of insulator within one group's values was 0.63 eV off, against 1.03 eV for predicting no change, but among the metal oxides alone it was hardly better than predicting no change. Barriers for electrons failed the same check (1.6 eV off, no better than no change), and oxynitrides, the interface's own dipole and the other properties are unchecked.", "properties": {"barrier for holes": {"bar": "missed, with an error in a change of 0.63 eV, where 0.5 was allowed and predicting no change gives 1.03", "least_change_taken_as_resolved": "0.65 eV"}}, "failed": {"barrier for electrons": "an error in a change of 1.63 eV, against a bar of 0.50 and 1.60 for predicting no change"}}, "known_limit": "Against 12 measured cases on GaN and SiC, ten of this method's conduction edges were within about 0.8 eV, as often high as low. MgO's was about 3 eV too low, and that of an oxide of Al and Ti 1.5 eV too high. So a change in the barrier for electrons between insulators was no better than predicting none.", "caveats": ["By our own rule, a cell is partly crystallised if its cations' strongest Bragg peak is over half a perfect crystal's. Glassy ones have 0.15 to 0.4 of it, and some lie between.", "The hybrid's gaps of these glasses can miss those of real films by about 2 eV either way. Silica's is 9.9 eV against a measured 8.9 (Afanas'ev and Stesmans, 2000), and MgO's barriers on GaN are 2.3 eV for holes and 0.1 for electrons, against a measured 1.2 and 2.8 (Supardan and colleagues, 2019)."], "quench_ps": 14.1, "partly_crystallised": false, "strongest_bragg_peak_of_the_cations": 0.202, "barriers_ev": {"electrons": 1.928, "holes": 0.851}, "r2scan_gap_at_one_k_point_ev": 2.258, "largest_force_left_ev_angstrom": 0.124, "structure_from_learned_potential": {"lattice_angstrom": [[9.567, 5.524, 0.0], [-9.567, 5.524, 0.0], [0.0, 0.0, 48.956]], "sites_fractional": [["Ga", 0.999, 0.5021, 0.5714], ["Ga", 0.1602, 0.8323, 0.5715], ["Ga", 0.994, 0.9991, 0.5732], ["Ga", 0.1632, 0.3342, 0.574], ["Ga", 0.3312, 0.6679, 0.574], ["Ga", 0.3297, 0.1654, 0.5744], ["Ga", 0.4995, 0.5031, 0.5729], ["Ga", 0.6606, 0.8322, 0.5732], ["Ga", 0.4937, 0.0012, 0.5727], ["Ga", 0.6647, 0.3354, 0.5731], ["Ga", 0.8304, 0.6681, 0.5743], ["Ga", 0.8313, 0.1678, 0.5729], ["N", 0.1669, 0.6685, 0.5591], ["N", 0.3271, 1.0, 0.5596], ["N", 0.1639, 0.1671, 0.5609], ["N", 0.3295, 0.5003, 0.561], ["N", 0.4957, 0.8347, 0.5604], ["N", 0.4968, 0.3334, 0.5606], ["N", 0.6655, 0.6685, 0.5597], ["N", 0.8274, 0.9987, 0.5602], ["N", 0.6643, 0.1679, 0.5603], ["N", 0.8299, 0.5019, 0.5605], ["N", 0.9936, 0.8337, 0.56], ["N", 0.999, 0.3342, 0.5596], ["Ga", 0.1674, 0.6671, 0.5197], ["Ga", 0.3325, 0.0003, 0.52], ["Ga", 0.1667, 0.1668, 0.5206], ["Ga", 0.3326, 0.5, 0.5205], ["Ga", 0.4994, 0.8333, 0.5203], ["Ga", 0.4994, 0.3331, 0.5205], ["Ga", 0.667, 0.6671, 0.5202], ["Ga", 0.8324, 0.9995, 0.5203], ["Ga", 0.6667, 0.1669, 0.5202], ["Ga", 0.8326, 0.5005, 0.5202], ["Ga", 0.9986, 0.8332, 0.5201], ["Ga", 0.0003, 0.3333, 0.52], ["N", 0.0, 0.5, 0.507], ["N", 0.1667, 0.8333, 0.507], ["N", 0.0, 0.0, 0.507], ["N", 0.1667, 0.3333, 0.507], ["N", 0.3333, 0.6667, 0.507], ["N", 0.3333, 0.1667, 0.507], ["N", 0.5, 0.5, 0.507], ["N", 0.6667, 0.8333, 0.507], ["N", 0.5, 0.0, 0.507], ["N", 0.6667, 0.3333, 0.507], ["N", 0.8333, 0.6667, 0.507], ["N", 0.8333, 0.1667, 0.507], ["Ga", 0.0, 0.5, 0.467], ["Ga", 0.1667, 0.8333, 0.467], ["Ga", 0.0, 0.0, 0.467], ["Ga", 0.1667, 0.3333, 0.467], ["Ga", 0.3333, 0.6667, 0.467], ["Ga", 0.3333, 0.1667, 0.467], ["Ga", 0.5, 0.5, 0.467], ["Ga", 0.6667, 0.8333, 0.467], ["Ga", 0.5, 0.0, 0.467], ["Ga", 0.6667, 0.3333, 0.467], ["Ga", 0.8333, 0.6667, 0.467], ["Ga", 0.8333, 0.1667, 0.467], ["N", 0.1667, 0.6667, 0.4539], ["N", 0.3333, 1.0, 0.4539], ["N", 0.1667, 0.1667, 0.4539], ["N", 0.3333, 0.5, 0.4539], ["N", 0.5, 0.8333, 0.4539], ["N", 0.5, 0.3333, 0.4539], ["N", 0.6667, 0.6667, 0.4539], ["N", 0.8333, 1.0, 0.4539], ["N", 0.6667, 0.1667, 0.4539], ["N", 0.8333, 0.5, 0.4539], ["N", 0.0, 0.8333, 0.4539], ["N", 1.0, 0.3333, 0.4539], ["Ga", 0.1667, 0.6667, 0.414], ["Ga", 0.3333, 1.0, 0.414], ["Ga", 0.1667, 0.1667, 0.414], ["Ga", 0.3333, 0.5, 0.414], ["Ga", 0.5, 0.8333, 0.414], ["Ga", 0.5, 0.3333, 0.414], ["Ga", 0.6667, 0.6667, 0.414], ["Ga", 0.8333, 1.0, 0.414], ["Ga", 0.6667, 0.1667, 0.414], ["Ga", 0.8333, 0.5, 0.414], ["Ga", 0.0, 0.8333, 0.414], ["Ga", 1.0, 0.3333, 0.414], ["N", 0.0, 0.5, 0.4009], ["N", 0.1667, 0.8333, 0.4009], ["N", 0.0, 0.0, 0.4009], ["N", 0.1667, 0.3333, 0.4009], ["N", 0.3333, 0.6667, 0.4009], ["N", 0.3333, 0.1667, 0.4009], ["N", 0.5, 0.5, 0.4009], ["N", 0.6667, 0.8333, 0.4009], ["N", 0.5, 0.0, 0.4009], ["N", 0.6667, 0.3333, 0.4009], ["N", 0.8333, 0.6667, 0.4009], ["N", 0.8333, 0.1667, 0.4009], ["Ga", 0.0, 0.5, 0.3609], ["Ga", 0.1667, 0.8333, 0.3609], ["Ga", 0.0, 0.0, 0.3609], ["Ga", 0.1667, 0.3333, 0.3609], ["Ga", 0.3333, 0.6667, 0.3609], ["Ga", 0.3333, 0.1667, 0.3609], ["Ga", 0.5, 0.5, 0.3609], ["Ga", 0.6667, 0.8333, 0.3609], ["Ga", 0.5, 0.0, 0.3609], ["Ga", 0.6667, 0.3333, 0.3609], ["Ga", 0.8333, 0.6667, 0.3609], ["Ga", 0.8333, 0.1667, 0.3609], ["N", 0.1667, 0.6667, 0.3478], ["N", 0.3333, 1.0, 0.3478], ["N", 0.1667, 0.1667, 0.3478], ["N", 0.3333, 0.5, 0.3478], ["N", 0.5, 0.8333, 0.3478], ["N", 0.5, 0.3333, 0.3478], ["N", 0.6667, 0.6667, 0.3478], ["N", 0.8333, 1.0, 0.3478], ["N", 0.6667, 0.1667, 0.3478], ["N", 0.8333, 0.5, 0.3478], ["N", 0.0, 0.8333, 0.3478], ["N", 1.0, 0.3333, 0.3478], ["H", 0.3333, 1.0, 0.327], ["H", 0.1667, 0.1667, 0.327], ["H", 0.3333, 0.5, 0.327], ["H", 0.5, 0.8333, 0.327], ["H", 0.6667, 0.6667, 0.327], ["H", 0.6667, 0.1667, 0.327], ["H", 0.8333, 0.5, 0.327], ["H", 0.0, 0.8333, 0.327], ["H", 1.0, 0.3333, 0.327], ["Ga", 0.9925, 0.491, 0.9963], ["Ga", 0.1644, 0.8264, 0.997], ["Ga", 0.0003, 0.0051, 0.9989], ["Ga", 0.1736, 0.3333, 0.997], ["Ga", 0.3391, 0.6656, 0.9977], ["Ga", 0.3325, 0.161, 0.9983], ["Ga", 0.5102, 0.497, 0.9981], ["Ga", 0.6624, 0.8268, 0.0024], ["Ga", 0.4998, 0.9918, 0.9998], ["Ga", 0.6646, 0.3325, 0.0084], ["Ga", 0.8369, 0.6746, 0.9981], ["Ga", 0.8337, 0.1614, 0.0094], ["N", 0.1625, 0.6558, 0.0109], ["N", 0.3335, 0.9942, 0.0122], ["N", 0.1693, 0.1677, 0.0126], ["N", 0.3397, 0.4983, 0.0114], ["N", 0.4974, 0.8291, 0.0145], ["N", 0.4956, 0.3255, 0.0143], ["N", 0.6694, 0.6636, 0.0139], ["N", 0.8307, 0.9942, 0.0152], ["N", 0.666, 0.1641, 0.0138], ["N", 0.8334, 0.501, 0.0123], ["N", 0.0043, 0.8383, 0.0121], ["N", 0.0019, 0.3307, 0.0123], ["Ga", 0.1672, 0.6661, 0.0514], ["Ga", 0.3322, 0.9989, 0.052], ["Ga", 0.1671, 0.1672, 0.0522], ["Ga", 0.3347, 0.5004, 0.0516], ["Ga", 0.4987, 0.8319, 0.0535], ["Ga", 0.4962, 0.3325, 0.054], ["Ga", 0.6669, 0.6652, 0.053], ["Ga", 0.8335, 0.9964, 0.0547], ["Ga", 0.6642, 0.1644, 0.055], ["Ga", 0.8366, 0.5036, 0.0532], ["Ga", 0.0016, 0.8345, 0.052], ["Ga", 0.0043, 0.3369, 0.0532], ["N", 0.0, 0.5, 0.0661], ["N", 0.1667, 0.8333, 0.0661], ["N", 0.0, 0.0, 0.0661], ["N", 0.1667, 0.3333, 0.0661], ["N", 0.3333, 0.6667, 0.0661], ["N", 0.3333, 0.1667, 0.0661], ["N", 0.5, 0.5, 0.0661], ["N", 0.6667, 0.8333, 0.0661], ["N", 0.5, 0.0, 0.0661], ["N", 0.6667, 0.3333, 0.0661], ["N", 0.8333, 0.6667, 0.0661], ["N", 0.8333, 0.1667, 0.0661], ["Ga", 0.0, 0.5, 0.1061], ["Ga", 0.1667, 0.8333, 0.1061], ["Ga", 0.0, 0.0, 0.1061], ["Ga", 0.1667, 0.3333, 0.1061], ["Ga", 0.3333, 0.6667, 0.1061], ["Ga", 0.3333, 0.1667, 0.1061], ["Ga", 0.5, 0.5, 0.1061], ["Ga", 0.6667, 0.8333, 0.1061], ["Ga", 0.5, 0.0, 0.1061], ["Ga", 0.6667, 0.3333, 0.1061], ["Ga", 0.8333, 0.6667, 0.1061], ["Ga", 0.8333, 0.1667, 0.1061], ["N", 0.1667, 0.6667, 0.1192], ["N", 0.3333, 1.0, 0.1192], ["N", 0.1667, 0.1667, 0.1192], ["N", 0.3333, 0.5, 0.1192], ["N", 0.5, 0.8333, 0.1192], ["N", 0.5, 0.3333, 0.1192], ["N", 0.6667, 0.6667, 0.1192], ["N", 0.8333, 1.0, 0.1192], ["N", 0.6667, 0.1667, 0.1192], ["N", 0.8333, 0.5, 0.1192], ["N", 0.0, 0.8333, 0.1192], ["N", 1.0, 0.3333, 0.1192], ["Ga", 0.1667, 0.6667, 0.1592], ["Ga", 0.3333, 1.0, 0.1592], ["Ga", 0.1667, 0.1667, 0.1592], ["Ga", 0.3333, 0.5, 0.1592], ["Ga", 0.5, 0.8333, 0.1592], ["Ga", 0.5, 0.3333, 0.1592], ["Ga", 0.6667, 0.6667, 0.1592], ["Ga", 0.8333, 1.0, 0.1592], ["Ga", 0.6667, 0.1667, 0.1592], ["Ga", 0.8333, 0.5, 0.1592], ["Ga", 0.0, 0.8333, 0.1592], ["Ga", 1.0, 0.3333, 0.1592], ["N", 0.0, 0.5, 0.1722], ["N", 0.1667, 0.8333, 0.1722], ["N", 0.0, 0.0, 0.1722], ["N", 0.1667, 0.3333, 0.1722], ["N", 0.3333, 0.6667, 0.1722], ["N", 0.3333, 0.1667, 0.1722], ["N", 0.5, 0.5, 0.1722], ["N", 0.6667, 0.8333, 0.1722], ["N", 0.5, 0.0, 0.1722], ["N", 0.6667, 0.3333, 0.1722], ["N", 0.8333, 0.6667, 0.1722], ["N", 0.8333, 0.1667, 0.1722], ["Ga", 0.0, 0.5, 0.2122], ["Ga", 0.1667, 0.8333, 0.2122], ["Ga", 0.0, 0.0, 0.2122], ["Ga", 0.1667, 0.3333, 0.2122], ["Ga", 0.3333, 0.6667, 0.2122], ["Ga", 0.3333, 0.1667, 0.2122], ["Ga", 0.5, 0.5, 0.2122], ["Ga", 0.6667, 0.8333, 0.2122], ["Ga", 0.5, 0.0, 0.2122], ["Ga", 0.6667, 0.3333, 0.2122], ["Ga", 0.8333, 0.6667, 0.2122], ["Ga", 0.8333, 0.1667, 0.2122], ["N", 0.1667, 0.6667, 0.2253], ["N", 0.3333, 1.0, 0.2253], ["N", 0.1667, 0.1667, 0.2253], ["N", 0.3333, 0.5, 0.2253], ["N", 0.5, 0.8333, 0.2253], ["N", 0.5, 0.3333, 0.2253], ["N", 0.6667, 0.6667, 0.2253], ["N", 0.8333, 1.0, 0.2253], ["N", 0.6667, 0.1667, 0.2253], ["N", 0.8333, 0.5, 0.2253], ["N", 0.0, 0.8333, 0.2253], ["N", 1.0, 0.3333, 0.2253], ["H", 0.3333, 1.0, 0.2461], ["H", 0.1667, 0.1667, 0.2461], ["H", 0.3333, 0.5, 0.2461], ["H", 0.5, 0.8333, 0.2461], ["H", 0.6667, 0.6667, 0.2461], ["H", 0.6667, 0.1667, 0.2461], ["H", 0.8333, 0.5, 0.2461], ["H", 0.0, 0.8333, 0.2461], ["H", 1.0, 0.3333, 0.2461], ["Ca", 0.9348, 0.2337, 0.9454], ["Ta", 0.0945, 0.627, 0.8431], ["O", 0.095, 0.7965, 0.8632], ["O", 0.6176, 0.1312, 0.6558], ["Ca", 0.839, 0.8521, 0.9393], ["Ca", 0.1376, 0.9532, 0.6421], ["O", 0.5867, 0.1382, 0.8718], ["O", 0.5869, 0.2271, 0.7204], ["O", 0.2847, 0.0822, 0.8704], ["Ca", 0.5684, 0.3918, 0.6948], ["O", 0.4797, 0.2403, 0.7795], ["Ca", 0.1663, 0.1503, 0.9371], ["O", 0.3187, 0.3307, 0.8075], ["O", 0.9747, 0.0434, 0.9636], ["O", 0.1245, 0.8046, 0.6086], ["O", 0.9899, 0.7806, 0.6747], ["O", 0.9064, 0.1923, 0.6621], ["O", 0.1683, 0.3417, 0.9597], ["Ca", 0.125, 0.3309, 0.8215], ["O", 0.7355, 0.0044, 0.9237], ["Ca", 0.4139, 0.8104, 0.7957], ["O", 0.3136, 0.7082, 0.7492], ["O", 0.6599, 0.8275, 0.9659], ["O", 0.3092, 0.4439, 0.8545], ["O", 0.2087, 0.4299, 0.76], ["O", 0.6615, 0.327, 0.6121], ["O", 0.8864, 0.5379, 0.8461], ["O", 0.0309, 0.6143, 0.7197], ["O", 0.0239, 0.9703, 0.9034], ["Ca", 0.7951, 0.6392, 0.8711], ["O", 0.6322, 0.8077, 0.6109], ["O", 0.0801, 0.1633, 0.8612], ["O", 0.0104, 0.5177, 0.6083], ["O", 0.2712, 0.8325, 0.6531], ["O", 0.3416, 0.1656, 0.6123], ["Ca", 0.8296, 0.3453, 0.8749], ["O", 0.9858, 0.2684, 0.901], ["O", 0.9469, 0.4454, 0.9598], ["O", 0.0678, 0.4506, 0.8565], ["O", 0.2918, 0.3146, 0.905], ["Ta", 0.5587, 0.8603, 0.9364], ["O", 0.5627, 0.5443, 0.6607], ["Ta", 0.5934, 0.2045, 0.7579], ["Ca", 0.3576, 0.1481, 0.8215], ["O", 0.5309, 0.9924, 0.9631], ["O", 0.4788, 0.0154, 0.6099], ["Ca", 0.6849, 0.6418, 0.7585], ["O", 0.1752, 0.81, 0.9603], ["O", 0.6435, 0.5466, 0.8008], ["Ta", 0.3674, 0.5654, 0.7395], ["O", 0.1087, 0.6167, 0.8055], ["Ta", 0.1781, 0.3644, 0.8844], ["Ca", 0.7402, 0.4791, 0.9446], ["Ca", 0.4474, 0.6826, 0.8751], ["O", 0.5458, 0.4731, 0.9631], ["O", 0.4465, 0.2424, 0.6606], ["Ca", 0.4943, 0.292, 0.8824], ["O", 0.7611, 0.6213, 0.7142], ["O", 0.3216, 0.5426, 0.7035], ["O", 0.3312, 0.1516, 0.9614], ["O", 0.8583, 0.1806, 0.61], ["Ca", 0.5842, 0.694, 0.6932], ["O", 0.245, 0.5314, 0.9045], ["O", 0.5084, 0.5223, 0.61], ["Ca", 0.3515, 0.9221, 0.8718], ["Ta", 0.9054, 0.6168, 0.6944], ["O", 0.8529, 0.6874, 0.9614], ["Ta", 0.1644, 0.6789, 0.6291], ["Ta", 0.6251, 0.0572, 0.8387], ["O", 0.8463, 0.8504, 0.7827], ["O", 0.7765, 0.3101, 0.7708], ["Ta", 0.6668, 0.6787, 0.6316], ["O", 0.7194, 0.447, 0.8998], ["O", 0.5324, 0.348, 0.8391], ["Ca", 0.703, 0.8056, 0.8244], ["Ca", 0.7558, 0.2101, 0.6934], ["O", 0.9876, 0.0079, 0.6112], ["Ca", 0.8658, 0.3679, 0.6385], ["Ca", 0.3003, 0.278, 0.7634], ["Ca", 0.0882, 0.5497, 0.7605], ["O", 0.2892, 0.7213, 0.851], ["O", 0.0749, 0.564, 0.6601], ["Ca", 0.5181, 0.8901, 0.6427], ["O", 0.4807, 0.8191, 0.6855], ["O", 0.656, 0.9643, 0.8067], ["Ca", 0.7883, 0.0752, 0.7701], ["O", 0.3171, 0.6746, 0.6124], ["O", 0.5617, 0.729, 0.7405], ["Ta", 0.0021, 0.1648, 0.6312], ["O", 0.7838, 0.2334, 0.8322], ["O", 0.41, 0.859, 0.9134], ["O", 0.1504, 0.0423, 0.7626], ["O", 0.8086, 0.6707, 0.6126], ["Ca", 0.3523, 0.9854, 0.9419], ["O", 0.6366, 0.9197, 0.8602], ["O", 0.1554, 0.3188, 0.6134], ["Ca", 0.2436, 0.6955, 0.6921], ["Ca", 0.3922, 0.5039, 0.9383], ["Ta", 0.516, 0.1788, 0.6318], ["Ca", 0.5372, 0.9075, 0.7258], ["Ca", 0.7288, 0.4028, 0.8138], ["O", 0.0986, 0.1224, 0.6592], ["Ca", 0.8978, 0.0071, 0.6878], ["O", 0.3695, 0.6804, 0.9603], ["O", 0.7407, 0.8208, 0.66], ["O", 0.4656, 0.4561, 0.7387], ["Ta", 0.0816, 0.9803, 0.8659], ["Ta", 0.4829, 0.4913, 0.8241], ["O", 0.7762, 0.0556, 0.7214], ["Ca", 0.3553, 0.3596, 0.6388], ["O", 0.5645, 0.7154, 0.9164], ["O", 0.8821, 0.873, 0.8562], ["O", 0.998, 0.1492, 0.792], ["O", 0.592, 0.6132, 0.8546], ["Ca", 0.8488, 0.0371, 0.8832], ["O", 0.792, 0.4361, 0.6786], ["O", 0.5439, 0.0212, 0.764], ["O", 0.4658, 0.6429, 0.8086], ["Ca", 0.1691, 0.6276, 0.9386], ["O", 0.441, 0.9956, 0.8253], ["O", 0.1173, 0.992, 0.8224], ["Ta", 0.026, 0.9973, 0.7904]]}, "structure_after_r2scan": {"lattice_angstrom": [[9.567, 5.524, 0.0], [-9.567, 5.524, 0.0], [0.0, 0.0, 48.956]], "sites_fractional": [["Ga", 0.0011, 0.5035, 0.5722], ["Ga", 0.1617, 0.8334, 0.5717], ["Ga", 0.9953, 1.0, 0.5732], ["Ga", 0.1648, 0.3352, 0.5738], ["Ga", 0.3316, 0.6687, 0.5742], ["Ga", 0.3313, 0.1667, 0.5742], ["Ga", 0.5007, 0.504, 0.573], ["Ga", 0.6613, 0.8325, 0.573], ["Ga", 0.4953, 0.0021, 0.5726], ["Ga", 0.666, 0.3364, 0.5728], ["Ga", 0.8313, 0.6687, 0.5741], ["Ga", 0.833, 0.1686, 0.5728], ["N", 0.1678, 0.6697, 0.5593], ["N", 0.3285, 0.0008, 0.5596], ["N", 0.165, 0.1681, 0.5608], ["N", 0.3309, 0.5017, 0.561], ["N", 0.4961, 0.8351, 0.5604], ["N", 0.4982, 0.3346, 0.5604], ["N", 0.6667, 0.6692, 0.5595], ["N", 0.8287, 0.9993, 0.5601], ["N", 0.6658, 0.1689, 0.5602], ["N", 0.8322, 0.5029, 0.5605], ["N", 0.9952, 0.8345, 0.56], ["N", 0.0006, 0.336, 0.5598], ["Ga", 0.1675, 0.6671, 0.5199], ["Ga", 0.3327, 0.0004, 0.5201], ["Ga", 0.1668, 0.167, 0.5207], ["Ga", 0.3327, 0.5003, 0.5206], ["Ga", 0.4993, 0.8333, 0.5204], ["Ga", 0.4996, 0.3334, 0.5205], ["Ga", 0.6671, 0.6671, 0.5201], ["Ga", 0.8326, 0.9996, 0.5203], ["Ga", 0.6668, 0.167, 0.5202], ["Ga", 0.8331, 0.5007, 0.5204], ["Ga", 0.9988, 0.8333, 0.5202], ["Ga", 0.0006, 0.3338, 0.5201], ["N", 0.0, 0.5, 0.507], ["N", 0.1667, 0.8333, 0.507], ["N", 0.0, 0.0, 0.507], ["N", 0.1667, 0.3333, 0.507], ["N", 0.3333, 0.6667, 0.507], ["N", 0.3333, 0.1667, 0.507], ["N", 0.5, 0.5, 0.507], ["N", 0.6667, 0.8333, 0.507], ["N", 0.5, 0.0, 0.507], ["N", 0.6667, 0.3333, 0.507], ["N", 0.8333, 0.6667, 0.507], ["N", 0.8333, 0.1667, 0.507], ["Ga", 0.0, 0.5, 0.467], ["Ga", 0.1667, 0.8333, 0.467], ["Ga", 0.0, 0.0, 0.467], ["Ga", 0.1667, 0.3333, 0.467], ["Ga", 0.3333, 0.6667, 0.467], ["Ga", 0.3333, 0.1667, 0.467], ["Ga", 0.5, 0.5, 0.467], ["Ga", 0.6667, 0.8333, 0.467], ["Ga", 0.5, 0.0, 0.467], ["Ga", 0.6667, 0.3333, 0.467], ["Ga", 0.8333, 0.6667, 0.467], ["Ga", 0.8333, 0.1667, 0.467], ["N", 0.1667, 0.6667, 0.4539], ["N", 0.3333, 1.0, 0.4539], ["N", 0.1667, 0.1667, 0.4539], ["N", 0.3333, 0.5, 0.4539], ["N", 0.5, 0.8333, 0.4539], ["N", 0.5, 0.3333, 0.4539], ["N", 0.6667, 0.6667, 0.4539], ["N", 0.8333, 1.0, 0.4539], ["N", 0.6667, 0.1667, 0.4539], ["N", 0.8333, 0.5, 0.4539], ["N", 0.0, 0.8333, 0.4539], ["N", 1.0, 0.3333, 0.4539], ["Ga", 0.1667, 0.6667, 0.414], ["Ga", 0.3333, 1.0, 0.414], ["Ga", 0.1667, 0.1667, 0.414], ["Ga", 0.3333, 0.5, 0.414], ["Ga", 0.5, 0.8333, 0.414], ["Ga", 0.5, 0.3333, 0.414], ["Ga", 0.6667, 0.6667, 0.414], ["Ga", 0.8333, 1.0, 0.414], ["Ga", 0.6667, 0.1667, 0.414], ["Ga", 0.8333, 0.5, 0.414], ["Ga", 0.0, 0.8333, 0.414], ["Ga", 1.0, 0.3333, 0.414], ["N", 0.0, 0.5, 0.4009], ["N", 0.1667, 0.8333, 0.4009], ["N", 0.0, 0.0, 0.4009], ["N", 0.1667, 0.3333, 0.4009], ["N", 0.3333, 0.6667, 0.4009], ["N", 0.3333, 0.1667, 0.4009], ["N", 0.5, 0.5, 0.4009], ["N", 0.6667, 0.8333, 0.4009], ["N", 0.5, 0.0, 0.4009], ["N", 0.6667, 0.3333, 0.4009], ["N", 0.8333, 0.6667, 0.4009], ["N", 0.8333, 0.1667, 0.4009], ["Ga", 0.0, 0.5, 0.3609], ["Ga", 0.1667, 0.8333, 0.3609], ["Ga", 0.0, 0.0, 0.3609], ["Ga", 0.1667, 0.3333, 0.3609], ["Ga", 0.3333, 0.6667, 0.3609], ["Ga", 0.3333, 0.1667, 0.3609], ["Ga", 0.5, 0.5, 0.3609], ["Ga", 0.6667, 0.8333, 0.3609], ["Ga", 0.5, 0.0, 0.3609], ["Ga", 0.6667, 0.3333, 0.3609], ["Ga", 0.8333, 0.6667, 0.3609], ["Ga", 0.8333, 0.1667, 0.3609], ["N", 0.1667, 0.6667, 0.3478], ["N", 0.3333, 1.0, 0.3478], ["N", 0.1667, 0.1667, 0.3478], ["N", 0.3333, 0.5, 0.3478], ["N", 0.5, 0.8333, 0.3478], ["N", 0.5, 0.3333, 0.3478], ["N", 0.6667, 0.6667, 0.3478], ["N", 0.8333, 1.0, 0.3478], ["N", 0.6667, 0.1667, 0.3478], ["N", 0.8333, 0.5, 0.3478], ["N", 0.0, 0.8333, 0.3478], ["N", 1.0, 0.3333, 0.3478], ["H", 0.3333, 1.0, 0.327], ["H", 0.1667, 0.1667, 0.327], ["H", 0.3333, 0.5, 0.327], ["H", 0.5, 0.8333, 0.327], ["H", 0.6667, 0.6667, 0.327], ["H", 0.6667, 0.1667, 0.327], ["H", 0.8333, 0.5, 0.327], ["H", 0.0, 0.8333, 0.327], ["H", 1.0, 0.3333, 0.327], ["Ga", 0.994, 0.4922, 0.9966], ["Ga", 0.1662, 0.827, 0.9969], ["Ga", 0.003, 0.0077, 0.9986], ["Ga", 0.1758, 0.3361, 0.9969], ["Ga", 0.3423, 0.668, 0.9976], ["Ga", 0.3338, 0.1618, 0.9985], ["Ga", 0.5122, 0.4975, 0.9981], ["Ga", 0.6647, 0.8287, 0.0021], ["Ga", 0.5022, 0.9938, 0.9997], ["Ga", 0.666, 0.3341, 0.0079], ["Ga", 0.8386, 0.6763, 0.998], ["Ga", 0.8355, 0.1624, 0.0089], ["N", 0.1651, 0.657, 0.0109], ["N", 0.3353, 0.9948, 0.0121], ["N", 0.1714, 0.1701, 0.0125], ["N", 0.3424, 0.5005, 0.0114], ["N", 0.5003, 0.8315, 0.0144], ["N", 0.4969, 0.3264, 0.0143], ["N", 0.671, 0.6653, 0.0137], ["N", 0.8331, 0.9957, 0.0149], ["N", 0.6679, 0.1658, 0.0136], ["N", 0.8351, 0.5027, 0.0123], ["N", 0.0066, 0.8402, 0.0119], ["N", 0.0036, 0.332, 0.0123], ["Ga", 0.1675, 0.6662, 0.0513], ["Ga", 0.3324, 0.9988, 0.0519], ["Ga", 0.1673, 0.1675, 0.0521], ["Ga", 0.335, 0.5007, 0.0515], ["Ga", 0.4989, 0.8321, 0.0533], ["Ga", 0.4963, 0.3325, 0.0538], ["Ga", 0.6671, 0.6654, 0.0528], ["Ga", 0.8337, 0.9965, 0.0544], ["Ga", 0.6644, 0.1646, 0.0547], ["Ga", 0.8366, 0.5038, 0.0531], ["Ga", 0.0018, 0.8349, 0.0518], ["Ga", 0.0044, 0.3369, 0.0531], ["N", 0.0, 0.5, 0.0661], ["N", 0.1667, 0.8333, 0.0661], ["N", 0.0, 0.0, 0.0661], ["N", 0.1667, 0.3333, 0.0661], ["N", 0.3333, 0.6667, 0.0661], ["N", 0.3333, 0.1667, 0.0661], ["N", 0.5, 0.5, 0.0661], ["N", 0.6667, 0.8333, 0.0661], ["N", 0.5, 0.0, 0.0661], ["N", 0.6667, 0.3333, 0.0661], ["N", 0.8333, 0.6667, 0.0661], ["N", 0.8333, 0.1667, 0.0661], ["Ga", 0.0, 0.5, 0.1061], ["Ga", 0.1667, 0.8333, 0.1061], ["Ga", 0.0, 0.0, 0.1061], ["Ga", 0.1667, 0.3333, 0.1061], ["Ga", 0.3333, 0.6667, 0.1061], ["Ga", 0.3333, 0.1667, 0.1061], ["Ga", 0.5, 0.5, 0.1061], ["Ga", 0.6667, 0.8333, 0.1061], ["Ga", 0.5, 0.0, 0.1061], ["Ga", 0.6667, 0.3333, 0.1061], ["Ga", 0.8333, 0.6667, 0.1061], ["Ga", 0.8333, 0.1667, 0.1061], ["N", 0.1667, 0.6667, 0.1192], ["N", 0.3333, 1.0, 0.1192], ["N", 0.1667, 0.1667, 0.1192], ["N", 0.3333, 0.5, 0.1192], ["N", 0.5, 0.8333, 0.1192], ["N", 0.5, 0.3333, 0.1192], ["N", 0.6667, 0.6667, 0.1192], ["N", 0.8333, 1.0, 0.1192], ["N", 0.6667, 0.1667, 0.1192], ["N", 0.8333, 0.5, 0.1192], ["N", 0.0, 0.8333, 0.1192], ["N", 1.0, 0.3333, 0.1192], ["Ga", 0.1667, 0.6667, 0.1592], ["Ga", 0.3333, 1.0, 0.1592], ["Ga", 0.1667, 0.1667, 0.1592], ["Ga", 0.3333, 0.5, 0.1592], ["Ga", 0.5, 0.8333, 0.1592], ["Ga", 0.5, 0.3333, 0.1592], ["Ga", 0.6667, 0.6667, 0.1592], ["Ga", 0.8333, 1.0, 0.1592], ["Ga", 0.6667, 0.1667, 0.1592], ["Ga", 0.8333, 0.5, 0.1592], ["Ga", 0.0, 0.8333, 0.1592], ["Ga", 1.0, 0.3333, 0.1592], ["N", 0.0, 0.5, 0.1722], ["N", 0.1667, 0.8333, 0.1722], ["N", 0.0, 0.0, 0.1722], ["N", 0.1667, 0.3333, 0.1722], ["N", 0.3333, 0.6667, 0.1722], ["N", 0.3333, 0.1667, 0.1722], ["N", 0.5, 0.5, 0.1722], ["N", 0.6667, 0.8333, 0.1722], ["N", 0.5, 0.0, 0.1722], ["N", 0.6667, 0.3333, 0.1722], ["N", 0.8333, 0.6667, 0.1722], ["N", 0.8333, 0.1667, 0.1722], ["Ga", 0.0, 0.5, 0.2122], ["Ga", 0.1667, 0.8333, 0.2122], ["Ga", 0.0, 0.0, 0.2122], ["Ga", 0.1667, 0.3333, 0.2122], ["Ga", 0.3333, 0.6667, 0.2122], ["Ga", 0.3333, 0.1667, 0.2122], ["Ga", 0.5, 0.5, 0.2122], ["Ga", 0.6667, 0.8333, 0.2122], ["Ga", 0.5, 0.0, 0.2122], ["Ga", 0.6667, 0.3333, 0.2122], ["Ga", 0.8333, 0.6667, 0.2122], ["Ga", 0.8333, 0.1667, 0.2122], ["N", 0.1667, 0.6667, 0.2253], ["N", 0.3333, 1.0, 0.2253], ["N", 0.1667, 0.1667, 0.2253], ["N", 0.3333, 0.5, 0.2253], ["N", 0.5, 0.8333, 0.2253], ["N", 0.5, 0.3333, 0.2253], ["N", 0.6667, 0.6667, 0.2253], ["N", 0.8333, 1.0, 0.2253], ["N", 0.6667, 0.1667, 0.2253], ["N", 0.8333, 0.5, 0.2253], ["N", 0.0, 0.8333, 0.2253], ["N", 1.0, 0.3333, 0.2253], ["H", 0.3333, 1.0, 0.2461], ["H", 0.1667, 0.1667, 0.2461], ["H", 0.3333, 0.5, 0.2461], ["H", 0.5, 0.8333, 0.2461], ["H", 0.6667, 0.6667, 0.2461], ["H", 0.6667, 0.1667, 0.2461], ["H", 0.8333, 0.5, 0.2461], ["H", 0.0, 0.8333, 0.2461], ["H", 1.0, 0.3333, 0.2461], ["Ca", 0.9394, 0.2388, 0.9447], ["Ta", 0.1139, 0.6436, 0.8426], ["O", 0.1113, 0.8065, 0.8634], ["O", 0.631, 0.1422, 0.6545], ["Ca", 0.8473, 0.8578, 0.939], ["Ca", 0.1507, 0.9634, 0.6428], ["O", 0.6122, 0.1556, 0.871], ["O", 0.592, 0.2284, 0.7195], ["O", 0.3006, 0.0932, 0.8703], ["Ca", 0.5839, 0.3992, 0.6943], ["O", 0.4686, 0.2335, 0.7776], ["Ca", 0.1751, 0.1614, 0.9369], ["O", 0.3301, 0.341, 0.807], ["O", 0.9818, 0.0496, 0.9633], ["O", 0.1311, 0.8117, 0.609], ["O", 0.0016, 0.7916, 0.6741], ["O", 0.9131, 0.1953, 0.6619], ["O", 0.1739, 0.3502, 0.9595], ["Ca", 0.133, 0.3287, 0.8226], ["O", 0.7468, 0.0163, 0.9237], ["Ca", 0.4251, 0.8196, 0.7974], ["O", 0.3372, 0.7227, 0.7478], ["O", 0.6683, 0.8354, 0.9656], ["O", 0.3248, 0.4527, 0.8546], ["O", 0.2195, 0.4426, 0.7585], ["O", 0.6653, 0.3312, 0.6115], ["O", 0.9044, 0.5504, 0.845], ["O", 0.0494, 0.6287, 0.7192], ["O", 0.0346, 0.9797, 0.9029], ["Ca", 0.8146, 0.6526, 0.8704], ["O", 0.6338, 0.8089, 0.6104], ["O", 0.0949, 0.1733, 0.8608], ["O", 0.0168, 0.5227, 0.6092], ["O", 0.2873, 0.843, 0.6527], ["O", 0.3463, 0.1694, 0.612], ["Ca", 0.8482, 0.3585, 0.8739], ["O", 0.0008, 0.2785, 0.9005], ["O", 0.9487, 0.4472, 0.96], ["O", 0.0874, 0.4664, 0.8561], ["O", 0.306, 0.3271, 0.9052], ["Ta", 0.5699, 0.8718, 0.936], ["O", 0.57, 0.5497, 0.6604], ["Ta", 0.5936, 0.2097, 0.7573], ["Ca", 0.3715, 0.1576, 0.8208], ["O", 0.5354, 0.9983, 0.963], ["O", 0.4842, 0.0188, 0.6097], ["Ca", 0.7022, 0.6421, 0.7568], ["O", 0.179, 0.8083, 0.9605], ["O", 0.6499, 0.5458, 0.7988], ["Ta", 0.3825, 0.5722, 0.7384], ["O", 0.1317, 0.6451, 0.8048], ["Ta", 0.1943, 0.378, 0.8844], ["Ca", 0.7486, 0.4843, 0.9439], ["Ca", 0.4645, 0.6918, 0.874], ["O", 0.5511, 0.4739, 0.9632], ["O", 0.4529, 0.2457, 0.6603], ["Ca", 0.5133, 0.3041, 0.8816], ["O", 0.7775, 0.6222, 0.7124], ["O", 0.338, 0.5558, 0.7022], ["O", 0.3318, 0.1506, 0.9617], ["O", 0.8624, 0.1822, 0.6097], ["Ca", 0.5983, 0.7032, 0.6923], ["O", 0.2594, 0.5442, 0.9043], ["O", 0.5119, 0.5239, 0.61], ["Ca", 0.3727, 0.9365, 0.8714], ["Ta", 0.9262, 0.6231, 0.6925], ["O", 0.856, 0.6914, 0.9613], ["Ta", 0.1696, 0.6873, 0.6298], ["Ta", 0.6468, 0.0705, 0.8381], ["O", 0.8625, 0.8408, 0.7836], ["O", 0.7749, 0.3189, 0.771], ["Ta", 0.672, 0.6822, 0.6311], ["O", 0.7378, 0.4602, 0.8989], ["O", 0.5466, 0.3564, 0.8382], ["Ca", 0.7183, 0.8148, 0.8233], ["Ca", 0.7606, 0.2109, 0.6934], ["O", 0.992, 0.0102, 0.6111], ["Ca", 0.866, 0.367, 0.6384], ["Ca", 0.2987, 0.2807, 0.7628], ["Ca", 0.114, 0.578, 0.7599], ["O", 0.3096, 0.7365, 0.8499], ["O", 0.0767, 0.5832, 0.6619], ["Ca", 0.5342, 0.9018, 0.643], ["O", 0.5034, 0.8391, 0.6864], ["O", 0.6755, 0.9774, 0.8061], ["Ca", 0.8093, 0.1112, 0.7712], ["O", 0.3169, 0.6755, 0.6125], ["O", 0.5797, 0.7299, 0.7393], ["Ta", 0.0071, 0.1671, 0.6309], ["O", 0.8081, 0.2452, 0.8308], ["O", 0.4241, 0.8719, 0.9131], ["O", 0.1567, 0.0404, 0.7618], ["O", 0.8125, 0.6721, 0.6121], ["Ca", 0.3528, 0.9856, 0.9418], ["O", 0.6543, 0.9311, 0.8596], ["O", 0.1597, 0.3216, 0.6131], ["Ca", 0.2662, 0.7162, 0.6928], ["Ca", 0.4047, 0.515, 0.9381], ["Ta", 0.521, 0.1829, 0.6313], ["Ca", 0.5592, 0.9129, 0.7279], ["Ca", 0.746, 0.4148, 0.8134], ["O", 0.1095, 0.1319, 0.6586], ["Ca", 0.9108, 0.0172, 0.6881], ["O", 0.3756, 0.6854, 0.9604], ["O", 0.7498, 0.8277, 0.6588], ["O", 0.4714, 0.4559, 0.7378], ["Ta", 0.0973, 0.9918, 0.8656], ["Ta", 0.4967, 0.4998, 0.8231], ["O", 0.7962, 0.0696, 0.7223], ["Ca", 0.3598, 0.3631, 0.6396], ["O", 0.5752, 0.7258, 0.9162], ["O", 0.8996, 0.8845, 0.8551], ["O", 0.0108, 0.1493, 0.7918], ["O", 0.6097, 0.622, 0.8536], ["Ca", 0.8645, 0.046, 0.8831], ["O", 0.8029, 0.4374, 0.6784], ["O", 0.5568, 0.0316, 0.7642], ["O", 0.4808, 0.6538, 0.8087], ["Ca", 0.1726, 0.6247, 0.9392], ["O", 0.4627, 0.0124, 0.8253], ["O", 0.1347, 0.0009, 0.8222], ["Ta", 0.0371, 0.9956, 0.7902]]}, "definitions": "The barrier for holes is the channel's valence edge less the insulator's, and that for electrons is the insulator's conduction edge less the channel's. By our own rule, the glass's valence edge passes over one filled level for every 20 anions, which in oxides usually puts it 0.2 to 0.7 eV under the highest, and with nitrogen can put it further. Its conduction edge passes over up to as many empty levels that are spread over fewer than ten atoms.", "run_times": ["r²SCAN and HSE06 on the channel's crystal (4 atoms): 11 s on 16 vCPUs (Intel Xeon).", "melt, quench and vibrations of the glass with PET-MAD, 6 runs (98 atoms): 1,698 to 3,308 s each on 4 vCPUs (AMD EPYC).", "r²SCAN relaxation of the glass in the DFT code, 6 runs (98 atoms): 259 to 681 s each on 16 vCPUs (Intel Xeon).", "levels of the glass in the DFT code, once with HSE06 and twice with dielectric-dependent PBE0, 6 runs (98 atoms): 343 to 1,263 s each on 16 vCPUs (Intel Xeon).", "melt and quench of the insulator on the channel with PET-MAD, 10 runs (290 atoms): 857 to 1,846 s each on 16 vCPUs (AMD EPYC, Intel Xeon).", "r²SCAN relaxation of the stack in the DFT code, 10 runs (380 atoms): 488 to 1,270 s each on 16 vCPUs (Intel Xeon)."]}